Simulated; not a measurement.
{"material": "Ba on ZnTe(001)", "family": "semiconductors under one contact", "design": {"semiconductor": "ZnTe", "face": "(001)", "contact": "Ba"}, "name": "Ba on ZnTe(001)", "semiconductor": "ZnTe", "semiconductor_face": "(001)", "contact": "Ba", "contact_structure": "bcc", "contact_space_group": "Im-3m", "spin": "none, so any magnetic order is left out", "terminating_element": null, "segregated_element": null, "method": "Periodic cells of alternating semiconductor and contact, each with two interfaces and its own orientation of the contact, which takes the strain. The learned potential PET-MAD chose each cell's endings and arrangement. Our DFT code then relaxed all but the semiconductor's middle in r²SCAN (PAW, 480 eV). A barrier joins r²SCAN's Fermi level to the bulk's HSE06 band edges through the electrostatic potential in that middle, with spin–orbit coupling in the valence edge. It and the interface energy are means of the cell's two interfaces. The interface energy is against the bulk semiconductor and the strained contact, whose strain energy is the learned potential's, at the chemical potentials given, which are in the middle of any range that is left free, and against the pure element for any added atoms. That with no reservoir has each cell at the potentials that favour it least, of those that the two crystals allow. A relaxation has settled once its forces are under 0.12 eV/Å and the next step promises under 0.03 eV, or once they are under 0.35 eV/Å and two steps have gained under 0.03 eV.", "check_against_measurements": {"summary": "The calculated electron barriers were compared with 84 published values, for cleanly laid metals and a few silicides on 16 semiconductors, and their difference between two semiconductors under one contact was 0.42 eV off (root mean square), or 0.38 eV without two partly finished cases. Diamond, SiC, GaN and ZnO were then set aside, as their barriers had been 0.6 to 1.2 eV off in separate checks of changing the contact, and on the other eleven it was 0.30 eV off, against 0.58 eV for predicting none, with barriers that were 0.16 eV too low on average, and nearly 0.4 eV on ZnS, ZnTe and CdTe. The difference between two contacts on one III–V crystal was worse than predicting none, and so was that between two nitrides or other such compounds on Si or Ge. On Ge, counting a later comparison, six of the seven contacts that were calculated under 0.35 eV measure 0.49 to 0.60. The ordered alloys, InAs, GaSb, AlSb, AlP, BP, BAs, BeTe, CdSe, the polar faces of CdS, compound contacts on any of these but Si and Ge, hole barriers, interface energies and the effect of changing the face are unchecked.", "properties": {"electron barrier": {"bar": "missed, with an error in a change of 0.42 eV, against a bar of 0.40 and 1.50 for predicting no change, once two partly finished cases are counted", "least_change_taken_as_resolved": "0.45 eV"}}, "failed": {"a barrier's change between two contacts on one III–V crystal": "an error in a change of 0.22 eV, against a bar of 0.40 and 0.17 for predicting no change", "a barrier's change between two nitrides or other such compounds on Si or Ge": "an error in a change of 0.36 eV, against a bar of 0.40 and 0.26 for predicting no change"}}, "notes": ["every interface is clean and at 0 K; the search lets the outer 3 to 4 Å of each crystal mix, which for a reactive metal can take up most or all of the contact, as that may be only 11 Å thick", "the search is short and can miss the lowest arrangement, and the barriers have no image lowering or band bending", "the k-mesh is shifted to leave out the zone's centre, so states at a band's very edge aren't sampled; a negative barrier means that the Fermi level lies in the band, and its size is rough", "VASP supplied the band edges' small steps from the k-mesh to the true extrema, and the spin–orbit shift"], "caution": "Some of these results are doubtful; see the notes after them.", "electron_barrier_eV": 0.41, "hole_barrier_eV": 1.55, "hse06_band_gap_eV": 1.96, "interface_energy_J_per_m2": -4.39, "interface_energy_with_no_reservoir_J_per_m2": -4.0, "values_are": "means over the cells", "cells_without_a_result": 0, "barrier_standard_error_eV": 0.14, "barrier_standard_error_is": "from the 0.14 eV by which such a contact's cells usually scatter", "chemical_potentials_against_the_elements_eV": {"Zn": -0.57, "Te": -0.57, "Ba": 0.0}, "cells": [{"contact_face": "(100)", "contact_strains_percent": [-4.6, -4.6], "area_angstrom2": 93.5, "formula": "Ba23Te48Zn40", "electron_barrier_eV": 0.41, "hole_barrier_eV": 1.55, "interface_energy_J_per_m2": -4.39, "rough_electron_barriers_at_the_semiconductors_upper_and_lower_faces_from_the_field_in_its_middle_eV": [0.3, 0.52], "k_mesh": [4, 4, 1], "largest_force_eV_per_angstrom": 0.041, "relaxation_settled": true, "thickest_mixed_layer_angstrom": 10.5, "contact_atoms": 23, "contact_atoms_over_3.6_angstrom_from_the_semiconductors": 0, "structure_from_the_learned_potential": {"lattice_angstrom": [[4.324, 8.647, 0.0], [-8.647, 4.324, 0.0], [5.423, 2.766, 39.461]], "species": ["Te", "Te", "Te", "Te", "Ba", "Ba", "Ba", "Te", "Zn", "Te", "Te", "Ba", "Zn", "Zn", "Zn", "Ba", "Ba", "Ba", "Zn", "Te", "Te", "Te", "Te", "Te", "Zn", "Zn", "Zn", "Zn", "Zn", "Te", "Te", "Te", "Te", "Te", "Zn", "Zn", "Zn", "Zn", "Zn", "Te", "Te", "Te", "Te", "Te", "Zn", "Zn", "Zn", "Zn", "Zn", "Te", "Te", "Te", "Te", "Te", "Zn", "Zn", "Zn", "Zn", "Zn", "Te", "Te", "Te", "Te", "Te", "Zn", "Zn", "Zn", "Zn", "Zn", "Te", "Te", "Te", "Te", "Te", "Zn", "Zn", "Zn", "Zn", "Zn", "Te", "Te", "Te", "Te", "Te", "Ba", "Ba", "Ba", "Ba", "Zn", "Zn", "Zn", "Zn", "Te", "Te", "Ba", "Ba", "Zn", "Ba", "Ba", "Te", "Ba", "Ba", "Ba", "Ba", "Te", "Te", "Te", "Ba", "Ba", "Ba", "Ba"], "cartesian_positions_angstrom": [[-4.978, 5.779, -18.769], [-2.782, 10.152, -18.522], [1.505, 7.921, -18.501], [-0.607, 3.675, -18.286], [-5.057, 5.722, -15.422], [-2.723, 10.212, -15.129], [1.408, 7.848, -14.961], [-3.789, 2.55, -14.993], [0.319, 0.381, -14.905], [-1.939, 6.906, -14.803], [-5.832, 8.998, -14.541], [-0.564, 3.758, -14.449], [-6.942, 4.55, -12.844], [-0.796, 0.799, -12.725], [0.374, 6.469, -11.745], [-4.163, 6.581, -11.628], [0.094, 10.777, -11.538], [-4.586, 10.767, -11.338], [0.898, 2.244, -11.425], [-2.094, 4.361, -10.17], [-2.156, 8.684, -10.06], [-6.449, 4.341, -9.972], [2.182, 8.726, -9.93], [2.077, 4.228, -9.947], [-4.166, 4.317, -8.455], [-0.109, 4.331, -8.404], [-0.016, 8.613, -8.382], [-0.007, 0.085, -8.35], [-4.3, 8.604, -8.38], [0.004, 10.816, -6.914], [-4.309, 6.452, -6.898], [-4.325, 10.812, -6.923], [-0.002, 2.208, -6.858], [-0.01, 6.473, -6.89], [2.162, 6.486, -5.35], [-2.162, 2.162, -5.35], [-2.162, 6.486, -5.35], [-2.162, 10.809, -5.35], [-6.486, 6.486, -5.35], [2.162, 8.647, -3.822], [-2.162, 4.324, -3.822], [-2.162, 8.647, -3.822], [-6.486, 4.324, -3.822], [-6.486, 8.647, -3.822], [-4.324, 8.647, -2.293], [0.0, 0.0, -2.293], [0.0, 4.324, -2.293], [0.0, 8.647, -2.293], [-4.324, 4.324, -2.293], [-4.324, 10.809, -0.764], [0.0, 2.162, -0.764], [0.0, 6.486, -0.764], [0.0, 10.809, -0.764], [-4.324, 6.486, -0.764], [-2.162, 6.486, 0.764], [-2.162, 10.809, 0.764], [-6.486, 6.486, 0.764], [2.162, 6.486, 0.764], [-2.162, 2.162, 0.764], [-2.162, 8.647, 2.293], [-6.486, 4.324, 2.293], [-6.486, 8.647, 2.293], [2.162, 8.647, 2.293], [-2.162, 4.324, 2.293], [0.0, 4.324, 3.822], [0.0, 8.647, 3.822], [-4.324, 4.324, 3.822], [-4.324, 8.647, 3.822], [-8.647, 4.324, 3.822], [0.0, 6.486, 5.35], [0.0, 10.809, 5.35], [-4.324, 6.486, 5.35], [-4.324, 10.809, 5.35], [0.0, 2.162, 5.35], [-6.536, 6.485, 6.869], [2.157, 6.511, 6.847], [-2.134, 2.138, 6.851], [-2.155, 6.489, 6.838], [-2.149, 10.831, 6.821], [-2.081, 4.319, 8.414], [-6.512, 4.257, 8.453], [2.193, 8.634, 8.486], [2.096, 4.378, 8.49], [-2.134, 8.703, 8.54], [-4.441, 6.465, 9.738], [-4.314, 10.906, 10.046], [-0.056, 6.475, 10.045], [-4.087, 2.188, 10.098], [1.178, 2.963, 11.488], [-1.297, 3.835, 11.685], [-3.491, 4.987, 12.387], [-5.728, 6.204, 13.066], [0.454, 8.523, 13.155], [-3.961, 10.818, 13.566], [-0.608, 1.134, 13.786], [1.516, 5.196, 13.969], [-1.808, 4.327, 13.992], [-2.778, 7.654, 14.049], [-5.077, 3.022, 14.255], [-0.614, 1.022, 17.296], [0.492, 8.542, 17.282], [-3.887, 10.773, 17.569], [-1.711, 4.266, 17.447], [-6.013, 6.379, 17.413], [1.565, 5.306, 17.394], [-2.782, 7.546, 17.443], [-4.947, 3.127, 17.613], [-2.832, 7.51, 20.951], [1.597, 5.302, 20.958], [-4.925, 3.154, 21.126], [-0.642, 0.995, 20.985]]}, "structure_relaxed_in_r2scan": {"lattice_angstrom": [[4.324, 8.647, 0.0], [-8.647, 4.324, 0.0], [5.4, 2.799, 39.569]], "species": ["Te", "Te", "Te", "Te", "Ba", "Ba", "Ba", "Te", "Zn", "Te", "Te", "Ba", "Zn", "Zn", "Zn", "Ba", "Ba", "Ba", "Zn", "Te", "Te", "Te", "Te", "Te", "Zn", "Zn", "Zn", "Zn", "Zn", "Te", "Te", "Te", "Te", "Te", "Zn", "Zn", "Zn", "Zn", "Zn", "Te", "Te", "Te", "Te", "Te", "Zn", "Zn", "Zn", "Zn", "Zn", "Te", "Te", "Te", "Te", "Te", "Zn", "Zn", "Zn", "Zn", "Zn", "Te", "Te", "Te", "Te", "Te", "Zn", "Zn", "Zn", "Zn", "Zn", "Te", "Te", "Te", "Te", "Te", "Zn", "Zn", "Zn", "Zn", "Zn", "Te", "Te", "Te", "Te", "Te", "Ba", "Ba", "Ba", "Ba", "Zn", "Zn", "Zn", "Zn", "Te", "Te", "Ba", "Ba", "Zn", "Ba", "Ba", "Te", "Ba", "Ba", "Ba", "Ba", "Te", "Te", "Te", "Ba", "Ba", "Ba", "Ba"], "cartesian_positions_angstrom": [[-4.958, 5.757, -18.786], [-2.752, 10.088, -18.633], [1.53, 7.9, -18.525], [-0.575, 3.619, -18.347], [-5.068, 5.698, -15.41], [-2.698, 10.128, -15.233], [1.497, 7.894, -14.969], [-3.804, 2.538, -15.097], [0.385, 0.263, -14.832], [-1.896, 6.855, -14.862], [-5.826, 8.994, -14.551], [-0.557, 3.701, -14.584], [-6.799, 4.526, -12.807], [-0.772, 0.947, -12.765], [0.383, 6.573, -11.76], [-4.17, 6.603, -11.708], [0.145, 10.765, -11.648], [-4.65, 10.806, -11.419], [0.781, 2.2, -11.347], [-2.133, 4.374, -10.12], [-2.166, 8.705, -10.014], [-6.47, 4.318, -9.953], [2.177, 8.74, -9.861], [2.067, 4.199, -9.944], [-4.198, 4.329, -8.455], [-0.113, 4.326, -8.422], [-0.016, 8.626, -8.377], [0.004, 0.071, -8.34], [-4.328, 8.614, -8.39], [-0.001, 10.825, -6.882], [-4.315, 6.464, -6.871], [-4.328, 10.808, -6.886], [-0.002, 2.208, -6.841], [-0.016, 6.47, -6.877], [2.162, 6.486, -5.35], [-2.162, 2.162, -5.35], [-2.162, 6.486, -5.35], [-2.162, 10.809, -5.35], [-6.486, 6.486, -5.35], [2.162, 8.647, -3.822], [-2.162, 4.324, -3.822], [-2.162, 8.647, -3.822], [-6.486, 4.324, -3.822], [-6.486, 8.647, -3.822], [-4.324, 8.647, -2.293], [0.0, 0.0, -2.293], [0.0, 4.324, -2.293], [0.0, 8.647, -2.293], [-4.324, 4.324, -2.293], [-4.324, 10.809, -0.764], [0.0, 2.162, -0.764], [0.0, 6.486, -0.764], [0.0, 10.809, -0.764], [-4.324, 6.486, -0.764], [-2.162, 6.486, 0.764], [-2.162, 10.809, 0.764], [-6.486, 6.486, 0.764], [2.162, 6.486, 0.764], [-2.162, 2.162, 0.764], [-2.162, 8.647, 2.293], [-6.486, 4.324, 2.293], [-6.486, 8.647, 2.293], [2.162, 8.647, 2.293], [-2.162, 4.324, 2.293], [0.0, 4.324, 3.822], [0.0, 8.647, 3.822], [-4.324, 4.324, 3.822], [-4.324, 8.647, 3.822], [-8.647, 4.324, 3.822], [0.0, 6.486, 5.35], [0.0, 10.809, 5.35], [-4.324, 6.486, 5.35], [-4.324, 10.809, 5.35], [0.0, 2.162, 5.35], [-6.541, 6.479, 6.874], [2.16, 6.523, 6.848], [-2.129, 2.146, 6.886], [-2.156, 6.483, 6.863], [-2.15, 10.818, 6.837], [-2.089, 4.323, 8.428], [-6.545, 4.246, 8.411], [2.202, 8.624, 8.48], [2.084, 4.401, 8.397], [-2.116, 8.698, 8.546], [-4.524, 6.503, 9.741], [-4.306, 10.927, 10.174], [-0.037, 6.39, 10.17], [-4.045, 2.201, 10.187], [1.193, 3.002, 11.658], [-1.27, 3.726, 11.805], [-3.43, 5.023, 12.32], [-5.69, 6.135, 12.907], [0.474, 8.545, 13.191], [-3.94, 10.814, 13.741], [-0.594, 1.096, 13.882], [1.564, 5.207, 14.041], [-1.779, 4.4, 14.036], [-2.779, 7.659, 14.042], [-5.043, 3.101, 14.228], [-0.623, 0.992, 17.418], [0.473, 8.543, 17.362], [-3.869, 10.744, 17.606], [-1.701, 4.247, 17.461], [-6.018, 6.378, 17.508], [1.569, 5.309, 17.471], [-2.784, 7.51, 17.494], [-4.944, 3.134, 17.625], [-2.815, 7.489, 21.052], [1.592, 5.316, 21.003], [-4.923, 3.166, 21.162], [-0.629, 0.974, 21.042]]}}], "notes_on_the_results": {"notes": ["in cell 1 the two interfaces together are rich in the semiconductor's anions, as the search could choose among a face's endings and add atoms; a real contact with fewer to draw on could have another barrier", "in cell 1 none of the contact's atoms is clear of the semiconductor's, so the Fermi level is the reacted layer's, which needn't be a metal", "in its cell the two crystals have mixed, so the interface isn't abrupt: the barrier there is that of the mixed layer found, and not of the contact's own crystal and face, and the interface energy includes the heat of that reaction, as far as this thin cell and short search let it go", "the search could add or remove atoms at the chemical potentials given, as if from a reservoir, and the interface energy includes what that gained; had the two crystals been their only source, with pure elements left over, the same cells would give −4.00 J/m², or less if those elements reacted in turn", "the calculated gap is 0.2 to 0.4 eV narrower than the measured one"]}, "run_times": ["structure search with the learned potential PET-MAD, 2 runs (111 to 129 atoms): 570 to 817 s each on 16 vCPUs (AMD EPYC).", "r²SCAN relaxation in our DFT code (111 atoms): 163 s on 16 vCPUs (AMD EPYC).", "r²SCAN single point in our DFT code (111 atoms): 295 s on 60 vCPUs (AMD EPYC)."]}